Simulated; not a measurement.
{"formula": "Sc2Co3Zn", "space_group": "P6_3/mmc", "property": "electric field gradients and quadrupole couplings", "method": {"name": "r²SCAN", "program": "dft", "known_error": "In our tests on 74 crystals, none a known magnet or with a U, 83 quadrupole couplings lay typically 10% from the measured ones, but small ones can be far off, and in four salts with nearly degenerate d orbitals Fe's Mössbauer splittings were mostly 1.6 to 3 times too large."}, "notes": ["The gradients are for atoms at rest. Vzz is the tensor's principal value of largest size. A coupling is the size of eQVzz/h, for the isotope's tabulated quadrupole moment Q (Stone, IAEA, INDC(NDS)-0833, 2021).", "The gradients are those of the magnetic state, whose order, uneven filling of the orbitals or slight distortion can give a site a gradient or an asymmetry that the structure's symmetry forbids. Where it makes a site's atoms differ, the largest is given. An NQR line leaves out the hyperfine field of that order, which would split it.", "The remaining notes are on the crystal's structure and ground state.", "r²SCAN can give a metal moments that are too large, or that the real one lacks, and can choose the wrong order."], "caution": "Some of these results are doubtful; see the notes after them.", "values": {"sites": {"Sc": {"Vzz_1e21_V_per_m2": -0.88, "asymmetry": 0.0, "Vzz_axis": "along c (towards a neighbouring Sc)", "isotope": "45Sc", "quadrupole_coupling_size_MHz": 4.7, "highest_NQR_line_MHz": 1.01}, "Co": {"Vzz_1e21_V_per_m2": 0.96, "asymmetry": 0.22, "isotope": "59Co", "quadrupole_coupling_size_MHz": 9.79, "highest_NQR_line_MHz": 2.09}, "Zn": {"Vzz_1e21_V_per_m2": -5.26, "asymmetry": 0.0, "isotope": "67Zn", "quadrupole_coupling_size_MHz": 15.5, "highest_NQR_line_MHz": 4.65}}}, "structure": {"cell": {"a": 4.903, "c": 8.301}, "sites": [["Sc", "4f", "1/3", "2/3", 0.0708], ["Co", "6h", 0.8289, 0.6578, 0.25], ["Zn", "2a", 0, 0, 0]], "relaxed_in": "r²SCAN", "starting_structure": "a calculated one from the Alexandria database"}, "ground_state": {"method": "r²SCAN", "program": "dft", "energy_above_hull_meV_per_atom": 0, "magnetic_order": "ferromagnetic"}, "notes_on_the_results": {"notes": ["At Co and Zn, a coarser mesh of k-points may change the gradient by up to a quarter, or by 0.04 × 10²¹ V/m² where it is small."]}, "run_times": {"this_property": ["r²SCAN single point with electric field gradients, 2 runs (12 atoms, spin-polarised): 37 s (600 k-points) and 45 s (1,352 k-points) on 16 vCPUs (AMD EPYC)."]}}